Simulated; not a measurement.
{"formula": "GaSiSe3", "space_group": "P-31m", "property": "band gap under pressure", "method": {"name": "r²SCAN+rVV10, from cells of slightly less and more volume with the shape and atoms relaxed, at 0 K", "program": "dft", "known_error": "In our tests of r²SCAN on nine mostly stiff crystals without moments, the gap's dE/d ln V was on average 1.0 eV from the measured one and its dE/dP 7 meV per GPa, though a soft crystal's error per GPa can be many times that."}, "notes": ["Its molecules, chains or layers are only weakly bound to one another, so the modulus, and any slope per GPa, is rough.", "The remaining notes are on the crystal's structure and ground state.", "The gap in r²SCAN+rVV10 is typically 20 to 30% too narrow, by our tests."], "caution": "Some of these results are doubtful; see the notes after them.", "values": {"gap_slope_with_pressure_meV_per_GPa": -50.1, "gap_slope_with_log_volume_eV": 1.38, "least_direct_gap_slope_with_log_volume_eV": 0.54, "hydrostatic_bulk_modulus_GPa": 27.6}, "structure": {"cell": {"a": 6.315, "c": 6.682}, "sites": [["Ga", "2c", "1/3", "2/3", 0], ["Si", "2e", 0, 0, 0.1688], ["Se", "6k", 0.3505, 0, 0.2493]], "relaxed_in": "r²SCAN+rVV10", "starting_structure": "a calculated one from the Alexandria database"}, "ground_state": {"method": "r²SCAN+rVV10", "program": "dft", "energy_above_hull_meV_per_atom": 58, "band_gap_eV": 1.17, "magnetic_order": "none"}, "notes_on_the_results": {"notes": ["With 2% less and more volume (steps of 0.02 in ln V), and the shape and atoms relaxed, the pressure changes by +0.61 and −0.49 GPa, which is a bulk modulus of 27.6 GPa. Each 1% of volume changes a by 0.12% and c by 0.76%.", "The r²SCAN+rVV10 gap changes by −28 meV when squeezed and by +27 meV when stretched, so dE/d ln V is 1.38 eV and dE/dP is −50.1 meV per GPa.", "The least direct gap changes by −10 meV when squeezed and by +11 meV when stretched, so its dE/d ln V is 0.54 eV and its dE/dP is −19.6 meV per GPa.", "A slope of under 1 eV in the volume is within the method's error, so even its sign is unsure."]}, "run_times": {"this_property": ["r²SCAN+rVV10 relaxation in a fixed cell, 5 runs (10 atoms, 192 k-points): from 6 s (1 step) to 12 s (5 steps) on 16 vCPUs (AMD EPYC), summing to 48 s.", "r²SCAN+rVV10 single point with band energies, 3 runs (10 atoms, 4×4×4 k-mesh, bands at 21 k-points): 8 to 9 s each on 4 vCPUs (AMD EPYC), summing to 26 s.", "Together these used 15 vCPU-minutes."]}}